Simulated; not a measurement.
{"formula": "BaSrNiRh", "space_group": "R3m", "property": "a calculation that gave no result", "of": {"calculation": "magnetocrystalline anisotropy", "settings": {"functional": "r2SCAN", "self-consistent": false}}, "method": {"name": "magnetocrystalline anisotropy, for the crystal as relaxed in r²SCAN+rVV10", "program": "dft"}, "caution": "The crystal's structure or ground state is in some doubt; see the notes after the results.", "structure": {"cell": {"a": 4.221, "c": 24.45}, "sites": [["Ba", "3a", 0, 0, 0], ["Sr", "3a", 0, 0, 0.1627], ["Ni", "3a", 0, 0, 0.7513], ["Rh", "3a", 0, 0, 0.4169]], "relaxed_in": "r²SCAN+rVV10", "starting_structure": "a calculated one from the Alexandria database"}, "ground_state": {"method": "r²SCAN+rVV10", "program": "dft", "energy_above_hull_meV_per_atom": 7, "magnetic_order": "ferromagnetic", "kind_of_order_is_decided_in_this_method": false}, "notes_on_the_results": {"notes": ["The anisotropy is not settled, since the spins' response to spin–orbit coupling could not be solved.", "The remaining notes are on the crystal's structure and ground state.", "The magnetic order is undecided, since a rougher run with opposed spins, which are slight within the atomic spheres, ended near or below parallel spins and wasn't followed up. DFT often gives a metal weak moments that the real one lacks, so this one's may not be real."]}, "run_times": {"this_calculation": ["r²SCAN single point with force-theorem magnetic anisotropy, stopped by an error, 2 runs (4 atoms, 392 k-points, spin-polarised): 45 to 72 s each on 16 vCPUs (AMD EPYC)."]}}